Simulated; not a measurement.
{"formula": "In2Te3", "space_group": "I4_1md", "property": "surface energy and band edges", "of": {"face": "(1 0 1)", "terminations": ["half a plane of In, with Te at 0.86 Å beneath it as cut", "half a plane of In, with 3 Te at 1.73 Å beneath it as cut"]}, "method": {"name": "r²SCAN+rVV10 on a slab", "program": "dft"}, "notes": ["The cut leaves half of one plane on each side, and a face that ends in a whole plane can have very different values.", "The cut breaks 3.3 In–Te (2.75 to 2.85 Å) bonds per nm², for the two new faces together.", "The slab's two sides differ, so its energy and stress are their means, and any pair of numbers is in the order of the terminations.", "The slab is bare and stoichiometric. A learned potential (PET-OMat) chose its cut and starting positions, from which r²SCAN+rVV10 relaxed it, with its middle held.", "The values leave out spin–orbit coupling.", "The remaining notes are on the crystal's structure and ground state.", "The gap in r²SCAN+rVV10 is typically 20 to 30% too narrow, by our tests.", "With spin–orbit coupling a gap in r²SCAN+rVV10 is usually too narrow, so it needn't be nearer the real one than the gap without."], "caution": "Some of these results are doubtful; see the notes after them.", "structure": {"cell": {"a": 8.071, "c": 12.424}, "sites": [["In", "8b", 0, 0.2342, 0], ["Te", "4a", 0, 0, 0.6119], ["Te", "8b", 0, 0.2385, 0.2251]], "relaxed_in": "r²SCAN+rVV10", "starting_structure": "a calculated one from the Alexandria database", "slab": {"atoms": 60, "thickness_A": 20.3, "surface_cell": {"a": 8.44, "b": 14.19, "gamma": 92.9}}}, "values": {"mean_surface_energy_J_per_m2": null, "ionisation_energy_eV": null, "electron_affinity_eV": null}, "ground_state": {"method": "r²SCAN+rVV10", "program": "dft", "energy_above_hull_meV_per_atom": 39, "magnetic_order": "none"}, "notes_on_the_results": {"notes": ["More than 3.5 Å below the face, neighbouring atoms move 0.6 Å against each other as the slab relaxes, so it may no longer be a piece of this crystal. So its figures are unreliable, and none is given as a value.", "The remaining notes are on the crystal's structure and ground state.", "The crystal lies 39 meV per atom above another structure of this formula, one from our own calculations in space group Cc."], "on_the_method": {"known_error": "None applies, since it gives no value."}}, "run_times": {"this_property": ["The learned potential PET-OMat, first guess at the structure, which DFT may not use (10 atoms): 11 s on 4 vCPUs (AMD EPYC).", "The learned potential PET-OMat, screening and relaxations of candidate slabs, 3 runs (at most 128 atoms): from 73 s (1 face) to 7.0 min (12 faces) on 16 vCPUs (AMD EPYC), summing to 9.8 min.", "r²SCAN+rVV10 single point, 20 runs: from 15 s (20 atoms, 24 k-points) to 13 min (120 atoms, 16 k-points, cell with vacuum) on 16 vCPUs (AMD EPYC), summing to 54 min.", "r²SCAN+rVV10 single point, 3 runs (10 atoms): from 18 s (45 k-points) to 23 s (42 k-points) on 4 vCPUs (AMD EPYC), summing to 60 s.", "r²SCAN+rVV10 relaxation in a fixed cell, 6 runs (cell with vacuum): from 57 s (40 atoms, 4 k-points, 9 steps) to 8.8 min (60 atoms, 6 k-points, 21 steps) on 16 vCPUs (AMD EPYC), summing to 22 min.", "r²SCAN+rVV10 single point with band energies, 2 runs (cell with vacuum): 88 s (40 atoms, 9 k-points, bands at 20 k-points) and 5.9 min (60 atoms, 28 k-points, bands at 17 k-points) on 16 vCPUs (AMD EPYC).", "r²SCAN+rVV10 single point with band energies, 2 runs (10 atoms, bands at 1 k-point): 10 s (16 k-points) and 15 s (75 k-points) on 4 vCPUs (AMD EPYC).", "HSE06 single point with band energies (10 atoms, 75 k-points, bands at 1 k-point): 29 s on 16 vCPUs (AMD EPYC).", "Together these used 25 vCPU-hours.", "These runs were for 5 cuts of its faces together."]}}